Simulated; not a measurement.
{"series": "Core levels after adsorption of pyridine on bare oxides", "what_changes": "the oxide", "about": "These values are gathered from the members' own records, and the series may have further members that aren't given here. A pair of members is compared in the methods that have both. The methods disagree on it if two put it in opposite orders, each by more than any stated margin, and it's otherwise too close to tell if one is within that margin. Signs are counted likewise. A percentage is null where the mean size is within the margin. Agreement between methods doesn't show that they're right.", "quantities": [{"quantity": "N 1s binding energy from the clean face's vacuum level, in eV", "methods_and_checks": ["Plane-wave PAW DFT in VASP 6.6.1, as the difference of total energies with and without a core hole, corrected on a surface for the hole's periodic images. Each functional takes the same structure, which r²SCAN+rVV10 in our DFT code relaxed, mostly from a learned potential's proposal. Each element's binding energies are tied to one measured line, so the functionals' agreement on their size shows little, and it's their changes between members that test them. The runs have a frozen core, and on our test molecules r²SCAN's 2p shifts of Al, Si, P and S were on average 6 to 7% larger than all-electron PySCF's, by up to 0.6 eV, and some metals' were off by as large a share or more. A small shift whose initial- and final-state parts nearly cancel can be off by a larger one. A member with unlike atoms of an element gives the sort that its note names. Unless the quantity names an element, that atom can be of another element from one member to the next, as the one that binds comes first. Outside metals each face has its own zero, its vacuum level, so a change of binding energy between faces includes that of their potentials, and spectra wouldn't show it as it stands. Members can differ in their site and coverage, and their own records have the known errors."], "members": [{"member": "bare α-Al₂O₃(0001)", "note": "1s of N in pyridine, bonded to 2 C, and to Al of the surface; its own record has a doubt. Its energy was slow to settle, probably as electrons drifted into a level that the hole pulls down, so every functional's value may include some or all of that transfer. Its values, but for PBEsol's, are from a second start, which stops sooner, with less transfer of electrons, and where a transfer is real the first may be the better.", "HSE06": 406.04}, {"member": "bare anatase TiO₂(101)", "note": "1s of N in pyridine, bonded to 2 C, and to Ti of the surface", "r²SCAN": 405.13, "HSE06": 405.25, "PBEsol": 405.18}, {"member": "bare Cu₂O(111)", "note": "1s of N in pyridine, bonded to 2 C, and to Cu of the surface; its own record has a doubt; its sort is unchecked against measurements. Its energy was slow to settle, probably as electrons drifted into a level that the hole pulls down, so every functional's value may include some or all of that transfer. Its values, but for PBEsol's, are from a second start, which stops sooner, with less transfer of electrons, and where a transfer is real the first may be the better.", "HSE06": 405.58, "PBEsol": 405.52}, {"member": "bare β-Ga₂O₃(010)", "note": "1s of N in pyridine, bonded to 2 C, and to Ga of the surface; its own record has a doubt; its sort is unchecked against measurements. Its energy was slow to settle, probably as electrons drifted into a level that the hole pulls down, so every functional's value may include some or all of that transfer.", "r²SCAN": 406.24, "HSE06": 406.37, "PBEsol": 406.26}, {"member": "bare monoclinic ZrO₂(-111)", "note": "1s of N in pyridine, bonded to 2 C, and to Zr of the surface; its sort is unchecked against measurements", "r²SCAN": 405.14, "HSE06": 405.24, "PBEsol": 405.2}, {"member": "bare bixbyite In₂O₃(111)", "note": "1s of N in pyridine, bonded to 2 C, and to In of the surface", "r²SCAN": 405.11, "HSE06": 405.24, "PBEsol": 405.11}, {"member": "bare hexagonal La₂O₃(0001)", "note": "1s of N in pyridine, bonded to 2 C, and to La of the surface; its own record has a doubt; its sort is unchecked against measurements. Its energy was slow to settle, as La₂O₃'s is without a hole too.", "r²SCAN": 404.23, "HSE06": 404.4, "PBEsol": 404.29}, {"member": "bare monoclinic HfO₂(-111)", "note": "1s of N in pyridine, bonded to 2 C, and to Hf of the surface; its sort is unchecked against measurements", "r²SCAN": 405.3, "HSE06": 405.41, "PBEsol": 405.35}]}, {"quantity": "shift from free pyridine's N bonded to 2 C, in eV", "methods_and_checks": ["Plane-wave PAW DFT in VASP 6.6.1, as the difference of total energies with and without a core hole, corrected on a surface for the hole's periodic images. Each functional takes the same structure, which r²SCAN+rVV10 in our DFT code relaxed, mostly from a learned potential's proposal. Each element's binding energies are tied to one measured line, so the functionals' agreement on their size shows little, and it's their changes between members that test them. The runs have a frozen core, and on our test molecules r²SCAN's 2p shifts of Al, Si, P and S were on average 6 to 7% larger than all-electron PySCF's, by up to 0.6 eV, and some metals' were off by as large a share or more. A small shift whose initial- and final-state parts nearly cancel can be off by a larger one. A member with unlike atoms of an element gives the sort that its note names. Unless the quantity names an element, that atom can be of another element from one member to the next, as the one that binds comes first. Outside metals each face has its own zero, its vacuum level, so a change of binding energy between faces includes that of their potentials, and spectra wouldn't show it as it stands. Members can differ in their site and coverage, and their own records have the known errors."], "members": [{"member": "bare α-Al₂O₃(0001)", "note": "1s of N in pyridine, bonded to 2 C, and to Al of the surface; counted from free pyridine's N bonded to 2 C; its own record has a doubt. Its energy was slow to settle, probably as electrons drifted into a level that the hole pulls down, so every functional's value may include some or all of that transfer. Its values, but for PBEsol's, are from a second start, which stops sooner, with less transfer of electrons, and where a transfer is real the first may be the better.", "HSE06": 1.43}, {"member": "bare anatase TiO₂(101)", "note": "1s of N in pyridine, bonded to 2 C, and to Ti of the surface; counted from free pyridine's N bonded to 2 C", "HSE06": 0.63, "PBEsol": 0.5}, {"member": "bare Cu₂O(111)", "note": "1s of N in pyridine, bonded to 2 C, and to Cu of the surface; counted from free pyridine's N bonded to 2 C; its own record has a doubt; its sort is unchecked against measurements. Its energy was slow to settle, probably as electrons drifted into a level that the hole pulls down, so every functional's value may include some or all of that transfer. Its values, but for PBEsol's, are from a second start, which stops sooner, with less transfer of electrons, and where a transfer is real the first may be the better.", "HSE06": 0.97, "PBEsol": 0.83}, {"member": "bare β-Ga₂O₃(010)", "note": "1s of N in pyridine, bonded to 2 C, and to Ga of the surface; counted from free pyridine's N bonded to 2 C; its own record has a doubt; its sort is unchecked against measurements. Its energy was slow to settle, probably as electrons drifted into a level that the hole pulls down, so every functional's value may include some or all of that transfer.", "r²SCAN": 1.66, "HSE06": 1.75, "PBEsol": 1.58}, {"member": "bare monoclinic ZrO₂(-111)", "note": "1s of N in pyridine, bonded to 2 C, and to Zr of the surface; counted from free pyridine's N bonded to 2 C; its sort is unchecked against measurements", "r²SCAN": 0.56, "HSE06": 0.63, "PBEsol": 0.52}, {"member": "bare bixbyite In₂O₃(111)", "note": "1s of N in pyridine, bonded to 2 C, and to In of the surface; counted from free pyridine's N bonded to 2 C", "r²SCAN": 0.53, "HSE06": 0.62, "PBEsol": 0.43}, {"member": "bare hexagonal La₂O₃(0001)", "note": "1s of N in pyridine, bonded to 2 C, and to La of the surface; counted from free pyridine's N bonded to 2 C; its own record has a doubt; its sort is unchecked against measurements. Its energy was slow to settle, as La₂O₃'s is without a hole too.", "r²SCAN": -0.35, "HSE06": -0.22, "PBEsol": -0.39}, {"member": "bare monoclinic HfO₂(-111)", "note": "1s of N in pyridine, bonded to 2 C, and to Hf of the surface; counted from free pyridine's N bonded to 2 C; its sort is unchecked against measurements", "r²SCAN": 0.72, "HSE06": 0.79, "PBEsol": 0.67}]}, {"quantity": "C 1s binding energy from the clean face's vacuum level, in eV", "methods_and_checks": ["Plane-wave PAW DFT in VASP 6.6.1, as the difference of total energies with and without a core hole, corrected on a surface for the hole's periodic images. Each functional takes the same structure, which r²SCAN+rVV10 in our DFT code relaxed, mostly from a learned potential's proposal. Each element's binding energies are tied to one measured line, so the functionals' agreement on their size shows little, and it's their changes between members that test them. The runs have a frozen core, and on our test molecules r²SCAN's 2p shifts of Al, Si, P and S were on average 6 to 7% larger than all-electron PySCF's, by up to 0.6 eV, and some metals' were off by as large a share or more. A small shift whose initial- and final-state parts nearly cancel can be off by a larger one. A member with unlike atoms of an element gives the sort that its note names. Unless the quantity names an element, that atom can be of another element from one member to the next, as the one that binds comes first. Outside metals each face has its own zero, its vacuum level, so a change of binding energy between faces includes that of their potentials, and spectra wouldn't show it as it stands. Members can differ in their site and coverage, and their own records have the known errors."], "members": [{"member": "bare α-Al₂O₃(0001)", "note": "1s of C in pyridine, bonded to H, N and C; its own record has a doubt. Its energy was slow to settle, probably as electrons drifted into a level that the hole pulls down, so every functional's value may include some or all of that transfer. Its values, but for PBEsol's, are from a second start, which stops sooner, with less transfer of electrons, and where a transfer is real the first may be the better.", "HSE06": 292.05}, {"member": "bare anatase TiO₂(101)", "note": "1s of C in pyridine, bonded to H, N and C", "r²SCAN": 291.35, "HSE06": 291.48, "PBEsol": 291.33}, {"member": "bare Cu₂O(111)", "note": "1s of C in pyridine, bonded to H, N and C; its own record has a doubt; its sort is unchecked against measurements. Its energy was slow to settle, probably as electrons drifted into a level that the hole pulls down, so every functional's value may include some or all of that transfer. Its values, but for PBEsol's, are from a second start, which stops sooner, with less transfer of electrons, and where a transfer is real the first may be the better.", "HSE06": 291.47, "PBEsol": 291.23}, {"member": "bare β-Ga₂O₃(010)", "note": "1s of C in pyridine, bonded to H, N and C; its sort is unchecked against measurements", "r²SCAN": 292.15, "HSE06": 292.27, "PBEsol": 292.14}, {"member": "bare monoclinic ZrO₂(-111)", "note": "1s of C in pyridine, bonded to H, N and C; its sort is unchecked against measurements", "r²SCAN": 291.33, "HSE06": 291.45, "PBEsol": 291.3}, {"member": "bare bixbyite In₂O₃(111)", "note": "1s of C in pyridine, bonded to H, N and C; its own record has a doubt. Its energy was slow to settle, probably as electrons drifted into a level that the hole pulls down, so every functional's value may include some or all of that transfer.", "HSE06": 291.53, "PBEsol": 291.37}, {"member": "bare hexagonal La₂O₃(0001)", "note": "1s of C in pyridine, bonded to H, N and C; its own record has a doubt; its sort is unchecked against measurements. Its energy was slow to settle, as La₂O₃'s is without a hole too.", "r²SCAN": 291.02, "HSE06": 291.18, "PBEsol": 291.0}, {"member": "bare monoclinic HfO₂(-111)", "note": "1s of C in pyridine, bonded to H, N and C; its sort is unchecked against measurements", "r²SCAN": 291.43, "HSE06": 291.55, "PBEsol": 291.4}]}, {"quantity": "shift from free pyridine's C bonded to H, N and C, in eV", "methods_and_checks": ["Plane-wave PAW DFT in VASP 6.6.1, as the difference of total energies with and without a core hole, corrected on a surface for the hole's periodic images. Each functional takes the same structure, which r²SCAN+rVV10 in our DFT code relaxed, mostly from a learned potential's proposal. Each element's binding energies are tied to one measured line, so the functionals' agreement on their size shows little, and it's their changes between members that test them. The runs have a frozen core, and on our test molecules r²SCAN's 2p shifts of Al, Si, P and S were on average 6 to 7% larger than all-electron PySCF's, by up to 0.6 eV, and some metals' were off by as large a share or more. A small shift whose initial- and final-state parts nearly cancel can be off by a larger one. A member with unlike atoms of an element gives the sort that its note names. Unless the quantity names an element, that atom can be of another element from one member to the next, as the one that binds comes first. Outside metals each face has its own zero, its vacuum level, so a change of binding energy between faces includes that of their potentials, and spectra wouldn't show it as it stands. Members can differ in their site and coverage, and their own records have the known errors."], "members": [{"member": "bare α-Al₂O₃(0001)", "note": "1s of C in pyridine, bonded to H, N and C; counted from free pyridine's C bonded to H, N and C; its own record has a doubt. Its energy was slow to settle, probably as electrons drifted into a level that the hole pulls down, so every functional's value may include some or all of that transfer. Its values, but for PBEsol's, are from a second start, which stops sooner, with less transfer of electrons, and where a transfer is real the first may be the better."}, {"member": "bare anatase TiO₂(101)", "note": "1s of C in pyridine, bonded to H, N and C; counted from free pyridine's C bonded to H, N and C", "r²SCAN": 0.02, "HSE06": 0.08}, {"member": "bare Cu₂O(111)", "note": "1s of C in pyridine, bonded to H, N and C; counted from free pyridine's C bonded to H, N and C; its own record has a doubt; its sort is unchecked against measurements. Its energy was slow to settle, probably as electrons drifted into a level that the hole pulls down, so every functional's value may include some or all of that transfer. Its values, but for PBEsol's, are from a second start, which stops sooner, with less transfer of electrons, and where a transfer is real the first may be the better.", "PBEsol": -0.17}, {"member": "bare β-Ga₂O₃(010)", "note": "1s of C in pyridine, bonded to H, N and C; counted from free pyridine's C bonded to H, N and C; its sort is unchecked against measurements", "r²SCAN": 0.82, "PBEsol": 0.74}, {"member": "bare monoclinic ZrO₂(-111)", "note": "1s of C in pyridine, bonded to H, N and C; counted from free pyridine's C bonded to H, N and C; its sort is unchecked against measurements", "r²SCAN": -0.01, "HSE06": 0.05}, {"member": "bare bixbyite In₂O₃(111)", "note": "1s of C in pyridine, bonded to H, N and C; counted from free pyridine's C bonded to H, N and C; its own record has a doubt. Its energy was slow to settle, probably as electrons drifted into a level that the hole pulls down, so every functional's value may include some or all of that transfer.", "HSE06": 0.14, "PBEsol": -0.03}, {"member": "bare hexagonal La₂O₃(0001)", "note": "1s of C in pyridine, bonded to H, N and C; counted from free pyridine's C bonded to H, N and C; its own record has a doubt; its sort is unchecked against measurements. Its energy was slow to settle, as La₂O₃'s is without a hole too.", "r²SCAN": -0.32, "HSE06": -0.22, "PBEsol": -0.39}, {"member": "bare monoclinic HfO₂(-111)", "note": "1s of C in pyridine, bonded to H, N and C; counted from free pyridine's C bonded to H, N and C; its sort is unchecked against measurements", "HSE06": 0.15, "PBEsol": 0.01}]}, {"quantity": "shift from free pyridine's C bonded to H and 2 C, in eV", "methods_and_checks": ["Plane-wave PAW DFT in VASP 6.6.1, as the difference of total energies with and without a core hole, corrected on a surface for the hole's periodic images. Each functional takes the same structure, which r²SCAN+rVV10 in our DFT code relaxed, mostly from a learned potential's proposal. Each element's binding energies are tied to one measured line, so the functionals' agreement on their size shows little, and it's their changes between members that test them. The runs have a frozen core, and on our test molecules r²SCAN's 2p shifts of Al, Si, P and S were on average 6 to 7% larger than all-electron PySCF's, by up to 0.6 eV, and some metals' were off by as large a share or more. A small shift whose initial- and final-state parts nearly cancel can be off by a larger one. A member with unlike atoms of an element gives the sort that its note names. Unless the quantity names an element, that atom can be of another element from one member to the next, as the one that binds comes first. Outside metals each face has its own zero, its vacuum level, so a change of binding energy between faces includes that of their potentials, and spectra wouldn't show it as it stands. Members can differ in their site and coverage, and their own records have the known errors."], "members": [{"member": "bare α-Al₂O₃(0001)", "note": "1s of C in pyridine, bonded to H and 2 C; counted from free pyridine's C bonded to H and 2 C (the one at 290.70 eV in r²SCAN, 1.39 and 1.39 Å from its heavy neighbours); its own record has a doubt. Its energy was slow to settle, probably as electrons drifted into a level that the hole pulls down, so every functional's value may include some or all of that transfer. Its values, but for PBEsol's, are from a second start, which stops sooner, with less transfer of electrons, and where a transfer is real the first may be the better. Of its like atoms that share a line, only the one with the hole gives the shift. They differ in the gas, so a step to another member can include a change of atom.", "HSE06": 0.7}, {"member": "bare anatase TiO₂(101)", "note": "1s of C in pyridine, bonded to H and 2 C; counted from free pyridine's C bonded to H and 2 C (the one at 290.70 eV in r²SCAN, 1.39 and 1.39 Å from its heavy neighbours). Of its like atoms that share a line, only the one with the hole gives the shift. They differ in the gas, so a step to another member can include a change of atom.", "r²SCAN": 0.18, "HSE06": 0.23}, {"member": "bare Cu₂O(111)", "note": "1s of C in pyridine, bonded to H and 2 C; counted from free pyridine's C bonded to H and 2 C (the one at 290.70 eV in r²SCAN, 1.39 and 1.39 Å from its heavy neighbours); its own record has a doubt; its sort is unchecked against measurements. Its energy was slow to settle, probably as electrons drifted into a level that the hole pulls down, so every functional's value may include some or all of that transfer. Its values, but for PBEsol's, are from a second start, which stops sooner, with less transfer of electrons, and where a transfer is real the first may be the better. Of its like atoms that share a line, only the one with the hole gives the shift. They differ in the gas, so a step to another member can include a change of atom.", "HSE06": 0.24, "PBEsol": 0.0}, {"member": "bare β-Ga₂O₃(010)", "note": "1s of C in pyridine, bonded to H and 2 C; counted from free pyridine's C bonded to H and 2 C (the one at 290.70 eV in r²SCAN, 1.39 and 1.39 Å from its heavy neighbours); its sort is unchecked against measurements. Of its like atoms that share a line, only the one with the hole gives the shift. They differ in the gas, so a step to another member can include a change of atom.", "r²SCAN": 0.83, "HSE06": 0.89, "PBEsol": 0.72}, {"member": "bare monoclinic ZrO₂(-111)", "note": "1s of C in pyridine, bonded to H and 2 C; counted from free pyridine's C bonded to H and 2 C (the one at 290.70 eV in r²SCAN, 1.39 and 1.39 Å from its heavy neighbours); its sort is unchecked against measurements. Of its like atoms that share a line, only the one with the hole gives the shift. They differ in the gas, so a step to another member can include a change of atom.", "r²SCAN": 0.11, "HSE06": 0.15, "PBEsol": 0.04}, {"member": "bare bixbyite In₂O₃(111)", "note": "1s of C in pyridine, bonded to H and 2 C; counted from free pyridine's C bonded to H and 2 C (the one at 290.70 eV in r²SCAN, 1.39 and 1.39 Å from its heavy neighbours). Of its like atoms that share a line, only the one with the hole gives the shift. They differ in the gas, so a step to another member can include a change of atom.", "r²SCAN": 0.12, "HSE06": 0.19, "PBEsol": 0.0}, {"member": "bare hexagonal La₂O₃(0001)", "note": "1s of C in pyridine, bonded to H and 2 C; counted from free pyridine's C bonded to H and 2 C (the one at 290.70 eV in r²SCAN, 1.39 and 1.39 Å from its heavy neighbours); its own record has a doubt; its sort is unchecked against measurements. Its energy was slow to settle, as La₂O₃'s is without a hole too. Of its like atoms that share a line, only the one with the hole gives the shift. They differ in the gas, so a step to another member can include a change of atom.", "r²SCAN": -0.38, "HSE06": -0.28, "PBEsol": -0.46}, {"member": "bare monoclinic HfO₂(-111)", "note": "1s of C in pyridine, bonded to H and 2 C; counted from free pyridine's C bonded to H and 2 C (the one at 290.70 eV in r²SCAN, 1.39 and 1.39 Å from its heavy neighbours); its sort is unchecked against measurements. Of its like atoms that share a line, only the one with the hole gives the shift. They differ in the gas, so a step to another member can include a change of atom.", "r²SCAN": 0.2, "HSE06": 0.23, "PBEsol": 0.12}]}, {"quantity": "shift from the substrate's own line, of a surface atom that the species has changed, in eV", "methods_and_checks": ["Plane-wave PAW DFT in VASP 6.6.1, as the difference of total energies with and without a core hole, corrected on a surface for the hole's periodic images. Each functional takes the same structure, which r²SCAN+rVV10 in our DFT code relaxed, mostly from a learned potential's proposal. Each element's binding energies are tied to one measured line, so the functionals' agreement on their size shows little, and it's their changes between members that test them. The runs have a frozen core, and on our test molecules r²SCAN's 2p shifts of Al, Si, P and S were on average 6 to 7% larger than all-electron PySCF's, by up to 0.6 eV, and some metals' were off by as large a share or more. A small shift whose initial- and final-state parts nearly cancel can be off by a larger one. A member with unlike atoms of an element gives the sort that its note names. Unless the quantity names an element, that atom can be of another element from one member to the next, as the one that binds comes first. Outside metals each face has its own zero, its vacuum level, so a change of binding energy between faces includes that of their potentials, and spectra wouldn't show it as it stands. Members can differ in their site and coverage, and their own records have the known errors."], "members": [{"member": "bare α-Al₂O₃(0001)", "note": "2p3/2 of surface Al bonded to 3 O, and to N of the species", "r²SCAN": -0.53, "PBEsol": -0.39}, {"member": "bare anatase TiO₂(101)", "note": "2p3/2 of surface Ti bonded to 5 O, and to N of the species", "r²SCAN": -0.01, "HSE06": -0.04, "PBEsol": -0.01}, {"member": "bare Cu₂O(111)", "note": "2p3/2 of surface Cu bonded to O, and to N of the species; its own record has a doubt; its sort is unchecked against measurements", "r²SCAN": 0.53, "HSE06": 0.52, "PBEsol": 0.52}, {"member": "bare β-Ga₂O₃(010)", "note": "2p3/2 of surface Ga bonded to 3 O, and to N of the species; its sort is unchecked against measurements", "r²SCAN": -0.11, "HSE06": -0.13, "PBEsol": -0.06}, {"member": "bare monoclinic ZrO₂(-111)", "note": "3d5/2 of surface Zr bonded to 6 O, and to N of the species; its sort is unchecked against measurements", "r²SCAN": -0.01, "HSE06": 0.0, "PBEsol": -0.03}, {"member": "bare bixbyite In₂O₃(111)", "note": "3d5/2 of surface In bonded to 5 O, and to N of the species", "r²SCAN": 0.22, "HSE06": 0.23, "PBEsol": 0.21}, {"member": "bare hexagonal La₂O₃(0001)", "note": "1s of surface O bonded to 4 La; its own record has a doubt; its sort is unchecked against measurements. Its energy was slow to settle, as La₂O₃'s is without a hole too.", "r²SCAN": -0.15, "HSE06": -0.15, "PBEsol": -0.16}, {"member": "bare monoclinic HfO₂(-111)", "note": "4f7/2 of surface Hf bonded to 6 O, and to N of the species; its sort is unchecked against measurements", "r²SCAN": 0.03, "HSE06": 0.05, "PBEsol": 0.02}]}]}